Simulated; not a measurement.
{"material": "amorphous SiO₂/largely crystalline HfO₂ with an oxide layer of 50% Mo and 50% Zr", "family": "dipole layers between amorphous silica and largely crystalline hafnia", "design": {"dopant": "Zr", "codopant": "Mo", "share": 50}, "added_cations_1e14_per_cm2": {"Mo": 3.63, "Zr": 3.63}, "method": "Learned potentials made this structure. NEP89 quenched the two films, and PET-MAD relaxed them, and then, with every mass set to 25 u, melted the middle of the stack at 5000 K, held it at 3200 K for 4.5 ps, cooled it to 1400 K in 9 ps and then to 100 K, and relaxed it. r²SCAN at 500 eV (PAW, Γ point, dipole correction) then relaxed it for up to 12 steps, towards 0.12 eV/Å. Atoms tagged 0 stayed where the potentials put them, and those tagged 2 moved as one body. The undoped stacks' and crystalline oxides' values were calculated beforehand in the DFT code, with the same PAW files. A threshold shift is the vacuum step of a blank, which is the same stack with a layer of HfO₂, less this stack's.", "check_against_measurements": "This method missed its check: for six elements, differences between mean shifts were 0.32 V off, where 0.25 was allowed and predicting no change gives 0.44. That supports a large change's direction, and not its size. The other quantities are unchecked. No measured shift was compared for Mo. No measured shift was compared for Zr.", "limits": "There is no silicon channel, gate metal or fixed charge, and the layer was put at the interface by hand. The potentials have no explicit long-range electrostatics. PET-MAD's energies favour large dipoles more than r²SCAN's do, so it probably exaggerates differences between layers. The slab's free faces can set its gap. The melt's height is fixed by an assumed volume for each oxide, which the added thickness mostly repeats.", "note": "This is one small glass. Its step scatters from glass to glass by 0.6 to 1.2 V, depending on the layer, so only the mean of many is a prediction. A state's shares are as the DFT code divides it among the atoms, and another division would give other shares.", "zero_of_the_shifts": "The blank only adds HfO₂ to HfO₂, which should shift nothing, yet its vacuum step lies 0.26 ± 0.05 V from that of the stack with no layer, for an unknown cause. So the zero of these shifts is unsure by about that much, and those from the blank were mostly more negative than the measured ones. This layer's mean shift is negative from the blank and positive from the stack with no layer, so the calculation doesn't show which way it moves a threshold.", "threshold_shift_of_all_cells_V": {"mean": -0.153, "standard_error": 0.071, "cells": 123, "mean_from_the_stack_with_no_layer": 0.115}, "r2SCAN": {"vacuum_step_hafnia_less_silica_eV": -1.104, "slab_gap_eV": 2.124, "highest_filled_state_shares": {"O": 0.95, "Si": 0.0, "Hf": 0.05, "Zr": 0.0, "Mo": 0.0}, "lowest_empty_state_shares": {"O": 0.4, "Si": 0.0, "Hf": 0.03, "Zr": 0.0, "Mo": 0.57}, "threshold_shift_V": 0.078, "largest_force_left_eV_per_angstrom": 0.051, "dopants": {"Mo": {"effective_coordination_number": 4.21, "oxygen_bond_angstrom": 1.796, "share_of_its_oxygens_on_Si": 0.0, "share_of_its_oxygens_on_Hf": 0.56}, "Zr": {"effective_coordination_number": 4.87, "oxygen_bond_angstrom": 2.039, "share_of_its_oxygens_on_Si": 0.22, "share_of_its_oxygens_on_Hf": 0.61}}, "Si_O_Si_bridges": 46, "oxygens_on_one_Si": 4, "O_O_bonds": 0}, "structure_from_the_learned_potentials": {"cell_angstrom": [10.5, 10.5, 30.0], "elements": "O Si O Si O O O O O O Si O Si O O O O Si O Si O O O Si O O Si O O O O Si Si Si O O Si O Si O O O O O O O Si Si Si O Si O Si Si O Si O O O O Si O Si Si O O O O O O Si O O Hf O O O O O O O Hf O O Hf O O Hf Hf Hf Hf O O O O O Hf O O O O O Hf O Hf Hf Hf O Hf O Hf Hf O O O Hf O Hf Hf O O O O Hf O O O O O O Hf O O Hf O O Hf O O Hf Hf O O O O O O Zr O O O O O O O O O Mo Zr O Mo O O O O O O O Mo Zr Zr Mo", "tags": "1000110001011011010110111001100111110001110011100010011110000100000001001121121222111222111222112121122121211221121121122122122221122211211222111111111111111111111111111111", "positions_angstrom": [[0.949, 3.853, 9.497], [8.499, 0.38, 6.462], [6.005, 5.307, 8.054], [9.253, 5.872, 6.997], [6.543, 1.886, 12.113], [6.738, 3.74, 10.17], [2.183, 1.842, 8.243], [8.112, 10.235, 7.905], [0.698, 2.908, 6.322], [6.26, 8.99, 9.352], [9.8, 2.844, 7.169], [2.247, 7.842, 12.057], [0.994, 2.246, 9.285], [5.594, 0.103, 7.436], [2.168, 4.594, 11.521], [9.221, 8.588, 16.364], [1.512, 9.627, 7.911], [6.604, 8.494, 10.854], [10.091, 1.973, 8.506], [9.293, 7.03, 9.924], [4.212, 3.991, 9.599], [7.318, 10.379, 5.45], [6.904, 0.98, 9.779], [3.735, 4.662, 11.004], [9.035, 1.105, 11.572], [7.854, 5.862, 6.165], [1.434, 7.113, 6.148], [5.203, 10.08, 14.307], [3.018, 8.518, 9.799], [1.994, 0.681, 5.882], [9.397, 4.352, 7.536], [0.684, 8.415, 11.884], [0.127, 0.957, 11.96], [0.621, 4.538, 10.919], [4.082, 9.151, 16.791], [5.12, 8.22, 11.55], [5.011, 2.874, 6.247], [5.503, 6.865, 5.947], [4.252, 7.87, 5.955], [7.815, 7.362, 10.646], [10.46, 6.368, 16.098], [0.746, 9.997, 11.886], [9.069, 6.907, 8.26], [4.816, 9.271, 5.239], [10.044, 5.703, 10.534], [3.936, 6.229, 10.766], [6.368, 3.47, 11.752], [2.5, 8.381, 8.303], [2.096, 2.129, 6.638], [8.59, 2.023, 6.44], [3.59, 7.754, 11.102], [5.71, 4.23, 5.666], [5.738, 3.947, 8.93], [9.057, 4.169, 13.124], [7.556, 4.217, 12.558], [7.46, 0.792, 11.306], [10.232, 3.781, 12.08], [1.685, 7.072, 7.767], [0.053, 6.23, 6.029], [9.991, 10.393, 6.156], [1.025, 9.971, 6.381], [4.865, 4.048, 12.057], [6.66, 10.376, 8.617], [6.28, 5.552, 6.453], [3.852, 8.416, 7.421], [5.303, 1.534, 5.365], [3.381, 3.003, 6.213], [5.571, 2.79, 7.792], [1.128, 8.597, 5.553], [3.412, 0.262, 12.261], [5.718, 0.02, 5.812], [2.946, 6.941, 5.462], [9.578, 9.334, 18.726], [6.366, 0.974, 20.613], [6.433, 9.195, 22.941], [1.132, 5.973, 18.642], [3.618, 7.874, 19.447], [6.43, 3.948, 22.943], [6.271, 5.533, 18.899], [8.183, 3.622, 24.754], [8.183, 8.874, 24.754], [4.681, 5.063, 23.236], [3.135, 0.06, 18.72], [7.917, 3.792, 17.31], [9.905, 6.046, 20.543], [9.931, 9.197, 22.938], [1.189, 1.18, 24.701], [8.181, 10.311, 23.228], [9.321, 4.775, 15.93], [2.575, 6.477, 20.312], [4.956, 4.072, 19.692], [9.935, 1.222, 22.747], [4.683, 1.18, 24.701], [2.929, 3.95, 22.944], [7.086, 2.905, 19.952], [7.749, 6.003, 15.979], [4.683, 10.31, 23.229], [4.681, 10.328, 20.906], [1.18, 3.62, 24.761], [10.298, 7.992, 13.164], [1.173, 10.411, 21.076], [6.432, 6.473, 22.752], [2.931, 7.726, 24.333], [3.597, 2.258, 14.324], [2.931, 2.473, 24.328], [9.854, 9.285, 20.694], [9.932, 2.476, 24.329], [1.898, 2.438, 19.54], [10.355, 7.487, 17.802], [1.177, 8.873, 24.755], [1.182, 5.061, 23.236], [6.138, 5.249, 16.856], [2.673, 3.751, 16.645], [2.934, 1.226, 22.741], [8.15, 10.5, 21.091], [4.965, 9.206, 18.807], [4.678, 3.62, 24.757], [6.776, 6.632, 20.637], [1.458, 3.958, 18.373], [9.935, 3.945, 22.942], [8.175, 1.183, 24.698], [1.162, 5.193, 21.169], [1.188, 6.433, 24.705], [1.18, 10.313, 23.228], [8.153, 5.162, 21.127], [2.936, 6.476, 22.749], [2.93, 9.201, 22.946], [9.931, 6.472, 22.751], [8.184, 6.432, 24.707], [3.185, 4.806, 19.212], [2.817, 1.056, 20.565], [6.43, 1.223, 22.742], [4.683, 8.87, 24.754], [6.433, 7.724, 24.333], [1.453, 8.839, 17.334], [1.39, 1.02, 16.639], [9.932, 7.728, 24.33], [6.302, 8.308, 19.84], [4.82, 5.528, 21.093], [6.43, 2.475, 24.326], [8.184, 5.062, 23.234], [4.682, 6.43, 24.711], [5.011, 6.615, 16.053], [0.702, 7.73, 20.342], [1.006, 1.666, 10.779], [9.972, 3.941, 19.464], [5.508, 3.874, 15.343], [9.061, 7.531, 14.638], [4.26, 1.26, 16.596], [6.568, 8.861, 17.142], [7.221, 9.742, 11.711], [9.165, 3.233, 14.494], [8.98, 1.48, 18.59], [0.364, 1.398, 13.514], [9.022, 6.422, 18.714], [10.404, 8.116, 10.446], [9.337, 5.551, 13.914], [8.515, 3.106, 18.867], [5.702, 8.359, 15.451], [0.056, 3.386, 16.824], [2.528, 10.146, 17.018], [2.513, 10.07, 14.917], [8.609, 7.715, 20.957], [8.811, 0.737, 16.008], [5.072, 3.566, 17.71], [6.466, 0.329, 18.733], [4.616, 2.301, 20.541], [7.242, 8.101, 14.246], [3.703, 0.456, 13.903], [10.348, 1.721, 15.412], [8.165, 10.071, 17.508], [4.161, 2.932, 16.096]]}, "structure_after_r2SCAN": {"cell_angstrom": [10.5, 10.5, 30.0], "elements": "O Si O Si O O O O O O Si O Si O O O O Si O Si O O O Si O O Si O O O O Si Si Si O O Si O Si O O O O O O O Si Si Si O Si O Si Si O Si O O O O Si O Si Si O O O O O O Si O O Hf O O O O O O O Hf O O Hf O O Hf Hf Hf Hf O O O O O Hf O O O O O Hf O Hf Hf Hf O Hf O Hf Hf O O O Hf O Hf Hf O O O O Hf O O O O O O Hf O O Hf O O Hf O O Hf Hf O O O O O O Zr O O O O O O O O O Mo Zr O Mo O O O O O O O Mo Zr Zr Mo", "tags": "1000110001011011010110111001100111110001110011100010011110000100000001001121121222111222111222112121122121211221121121122122122221122211211222111111111111111111111111111111", "positions_angstrom": [[0.977, 3.895, 9.428], [8.499, 0.38, 6.462], [6.005, 5.307, 8.054], [9.253, 5.872, 6.997], [6.606, 1.925, 12.102], [6.762, 3.755, 10.151], [2.183, 1.842, 8.243], [8.112, 10.235, 7.905], [0.698, 2.908, 6.322], [6.284, 8.99, 9.357], [9.8, 2.844, 7.169], [2.314, 7.862, 12.031], [1.003, 2.283, 9.253], [5.594, 0.103, 7.436], [2.191, 4.606, 11.487], [9.337, 8.563, 16.189], [1.512, 9.627, 7.911], [6.657, 8.508, 10.857], [10.091, 1.973, 8.506], [9.343, 7.053, 9.903], [4.219, 3.985, 9.594], [7.318, 10.379, 5.45], [6.901, 0.995, 9.764], [3.762, 4.674, 10.991], [9.083, 1.102, 11.502], [7.854, 5.862, 6.165], [1.434, 7.113, 6.148], [5.361, 10.086, 14.088], [3.055, 8.525, 9.784], [1.994, 0.681, 5.882], [9.397, 4.352, 7.536], [0.771, 8.448, 11.78], [0.179, 0.969, 11.871], [0.653, 4.55, 10.865], [4.21, 9.118, 16.525], [5.176, 8.204, 11.548], [5.011, 2.874, 6.247], [5.503, 6.865, 5.947], [4.252, 7.87, 5.955], [7.89, 7.404, 10.65], [10.655, 6.41, 15.883], [0.836, 10.029, 11.747], [9.069, 6.907, 8.26], [4.816, 9.271, 5.239], [10.081, 5.73, 10.527], [3.969, 6.235, 10.727], [6.413, 3.509, 11.738], [2.5, 8.381, 8.303], [2.096, 2.129, 6.638], [8.59, 2.023, 6.44], [3.648, 7.762, 11.073], [5.71, 4.23, 5.666], [5.738, 3.947, 8.93], [9.122, 4.173, 13.036], [7.601, 4.274, 12.526], [7.497, 0.82, 11.274], [10.243, 3.732, 11.961], [1.685, 7.072, 7.767], [0.053, 6.23, 6.029], [9.991, 10.393, 6.156], [1.025, 9.971, 6.381], [4.913, 4.093, 12.038], [6.66, 10.376, 8.617], [6.28, 5.552, 6.453], [3.852, 8.416, 7.421], [5.303, 1.534, 5.365], [3.381, 3.003, 6.213], [5.571, 2.79, 7.792], [1.128, 8.597, 5.553], [3.559, 0.234, 12.064], [5.718, 0.02, 5.812], [2.946, 6.941, 5.462], [9.749, 9.318, 18.505], [6.564, 0.939, 20.378], [6.64, 9.171, 22.69], [1.358, 5.938, 18.377], [3.816, 7.854, 19.191], [6.637, 3.924, 22.691], [6.464, 5.492, 18.671], [8.39, 3.598, 24.502], [8.389, 8.85, 24.503], [4.887, 5.039, 22.985], [3.362, 0.067, 18.476], [8.132, 3.776, 17.147], [10.102, 6.008, 20.299], [10.138, 9.172, 22.686], [1.396, 1.156, 24.45], [8.388, 10.287, 22.976], [9.539, 4.811, 15.799], [2.788, 6.438, 20.041], [5.164, 4.036, 19.467], [10.141, 1.198, 22.495], [4.89, 1.156, 24.449], [3.136, 3.925, 22.692], [7.299, 2.868, 19.753], [7.926, 5.984, 15.789], [4.89, 10.286, 22.977], [4.887, 10.288, 20.659], [1.387, 3.596, 24.51], [10.364, 8.048, 13.038], [1.386, 10.373, 20.824], [6.639, 6.448, 22.5], [3.138, 7.702, 24.081], [3.81, 2.299, 14.058], [3.138, 2.449, 24.077], [10.058, 9.267, 20.457], [10.139, 2.452, 24.078], [2.131, 2.408, 19.306], [10.565, 7.499, 17.604], [1.384, 8.849, 24.504], [1.388, 5.037, 22.984], [6.318, 5.214, 16.634], [2.872, 3.736, 16.407], [3.141, 1.202, 22.489], [8.354, 10.466, 20.839], [5.155, 9.177, 18.536], [4.884, 3.596, 24.505], [6.978, 6.618, 20.388], [1.678, 3.935, 18.156], [10.142, 3.921, 22.69], [8.382, 1.159, 24.447], [1.379, 5.174, 20.909], [1.395, 6.409, 24.453], [1.387, 10.288, 22.976], [8.345, 5.128, 20.862], [3.143, 6.452, 22.497], [3.137, 9.177, 22.695], [10.138, 6.448, 22.5], [8.39, 6.408, 24.455], [3.412, 4.777, 18.956], [3.032, 1.022, 20.335], [6.637, 1.199, 22.491], [4.89, 8.846, 24.503], [6.64, 7.7, 24.082], [1.63, 8.871, 17.135], [1.529, 1.012, 16.439], [10.139, 7.704, 24.079], [6.515, 8.274, 19.533], [5.012, 5.507, 20.845], [6.637, 2.451, 24.075], [8.39, 5.038, 22.982], [4.889, 6.406, 24.459], [5.166, 6.575, 15.887], [0.878, 7.701, 20.021], [1.067, 1.73, 10.745], [10.205, 3.905, 19.262], [5.703, 3.861, 15.113], [9.15, 7.51, 14.484], [4.402, 1.222, 16.316], [6.689, 8.853, 16.873], [7.247, 9.778, 11.692], [9.24, 3.245, 14.398], [9.2, 1.459, 18.353], [0.456, 1.401, 13.409], [9.244, 6.354, 18.446], [10.496, 8.126, 10.346], [9.53, 5.549, 13.764], [8.736, 3.075, 18.683], [5.798, 8.322, 15.208], [0.256, 3.387, 16.634], [2.708, 10.168, 16.793], [2.666, 10.118, 14.698], [8.808, 7.679, 20.7], [8.9, 0.719, 15.818], [5.269, 3.495, 17.486], [6.632, 0.317, 18.485], [4.829, 2.268, 20.317], [7.325, 8.015, 14.014], [3.876, 0.487, 13.697], [10.445, 1.723, 15.284], [8.302, 10.043, 17.309], [4.353, 2.919, 15.864]]}, "run_times": ["melt and quench of 2 cells with the learned potential PET-MAD, 64 runs (172 atoms): 2,144 to 6,633 s each on 4 vCPUs (AMD EPYC, Intel Xeon).", "r²SCAN relaxation, 127 runs (172 atoms): 118 to 975 s each on 16 vCPUs (AMD EPYC, Intel Xeon).", "HSE06 single point, 4 runs (172 atoms): 532 to 841 s each on 16 vCPUs (AMD EPYC)."]}